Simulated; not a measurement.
{"formula": "Ni2Pd5Al", "space_group": "Pbam", "property": "relaxed structure and formation energy", "method": {"name": "r²SCAN", "program": "dft", "known_error": "On magnetic metals in our tests, it missed measured formation enthalpies by 0.08 eV per atom and volumes by 2% on average. Its competing phases and elements may have used any of our builds. Put on one zero, their energies agreed within 0.13 meV per atom in nine of ten, but about one magnetic run in fifty ended in another state."}, "notes": ["A learned potential took the relaxation's first steps, and DFT finished it. No distortion of lower symmetry was looked for, except any that an order of spins or orbitals brings, so the crystal may be unstable against one.", "The hull is built from a list of measured and predicted phases of these elements, in the same method. Most of those were relaxed by a learned potential and then loosely by DFT, which in a few left the potential's cell as it was.", "In our tests the cohesive energies of 22 transition metals missed by 0.4 eV per atom on average, and a compound carries its elements' errors in proportion.", "The states at the Fermi level are averaged over about 0.1 eV.", "A label such as Pd1 counts that element's sites, in the structure's order.", "The formation energy is relative to ferromagnetic fcc Ni, fcc Pd (ferromagnetic in r²SCAN, unlike the real metal; the moments lower that metal by about 10 meV per Pd atom) and fcc Al.", "Our list of phases has no other structure of this formula, so none was compared.", "r²SCAN can give a metal moments that are too large, or that the real one lacks, and can choose the wrong order."], "values": {"formation_energy_eV_per_atom": -0.303, "energy_above_hull_meV_per_atom": 44, "cohesive_energy_eV_per_atom": 4.48, "band_gap_eV": 0.0, "states_at_fermi_level_per_eV_per_atom": 0.56, "unenhanced_sommerfeld_coefficient_mJ_per_K2_per_mol_of_atoms": 1.32, "density_g_per_cm3": 10.19, "volume_Å3_per_atom": 13.78, "magnetic_order": "antiferromagnetic", "kind_of_order_is_decided_in_this_method": true, "net_moment_μB_per_formula_unit": 0.0, "dimensions_of_bonding": 3, "is_polar": false, "nearest_neighbours_Å": {"Pd–Al": 2.52, "Ni–Pd": 2.58}, "neighbours": {"Ni": "10 Pd at 2.58 to 2.79 Å and 2 Al at 2.94 Å [cuboctahedron]", "Pd1": "4 Ni at 2.64 Å, 2 Al at 2.65 Å and 6 Pd (2 at 2.75 and 4 at 2.83 Å) [cuboctahedron]", "Pd2": "2 Al at 2.52 Å, 4 Ni (1 at 2.62, 2 at 2.66 and 1 at 2.67 Å) and 7 Pd at 2.80 to 3.06 Å", "Pd3": "1 Al at 2.52 Å, 4 Ni (2 at 2.58 and 2 at 2.79 Å) and 7 Pd at 2.66 to 2.82 Å [cuboctahedron]", "Al": "8 Pd (6 at 2.52 and 2 at 2.65 Å) and 4 Ni at 2.94 Å [distorted cuboctahedron]"}, "shortest_distances_of_other_pairs_Å": {"Ni–Ni": 3.44, "Al–Al": 4.0}, "lowest_mixture_of_other_formulas": [{"formula": "Pd5Al", "space_group": "Pnma", "share_of_atoms": 0.75, "formation_energy_eV_per_atom": -0.463, "structure_is_from": "the Materials Project"}, {"formula": "Ni", "share_of_atoms": 0.25}], "energy_above_that_mixture_meV_per_atom": 44}, "structure": {"cell": {"a": 5.299, "b": 10.405, "c": 3.998}, "sites": [["Ni", "4g", 0.1901, 0.1342, 0], ["Pd", "2b", 0, 0, 0.5], ["Pd", "4g", 0.1911, 0.3895, 0], ["Pd", "4h", 0.0793, 0.7388, 0.5], ["Al", "2d", 0, 0.5, 0.5]], "relaxed_in": "r²SCAN", "before_relaxation": {"source": "a calculated one from the Alexandria database", "space_group": "Pbam", "cell": {"a": 5.352, "b": 10.553, "c": 4.001}, "sites": [["Ni", "4g", 0.1908, 0.1354, 0], ["Pd", "2b", 0, 0, 0.5], ["Pd", "4g", 0.1933, 0.3895, 0], ["Pd", "4h", 0.0702, 0.7403, 0.5], ["Al", "2d", 0, 0.5, 0.5]]}}, "run_times": {"relaxation_and_ground_state": ["The learned potential PET-OMat, first guess at the structure, which DFT may not use (16 atoms): 10 s on 4 vCPUs (AMD EPYC).", "r²SCAN single point, 2 runs (16 atoms): 39 s (210 k-points, light settings) and 40 s (48 k-points, spin-polarised) on 4 vCPUs (Intel Xeon).", "r²SCAN single point, 17 runs (spin-polarised): from 13 s (16 atoms, 192 k-points, light settings) to 2.6 min (32 atoms, 108 k-points, light settings) on 16 vCPUs, summing to 20 min.", "r²SCAN relaxation, 2 runs (spin-polarised): 31 s (16 atoms, 180 k-points, 4 steps) and 3.5 min (32 atoms, 96 k-points, 5 steps) on 16 vCPUs (Intel Xeon).", "r²SCAN single point with band energies (32 atoms, 210 k-points, bands at 116 k-points, spin-polarised): 4.7 min on 16 vCPUs (Intel Xeon).", "Together these used 7.6 vCPU-hours."]}}